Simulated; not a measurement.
{"material": "MoB on Si(111)", "family": "metallic compounds on silicon and germanium", "design": {"semiconductor": "Si", "face": "(111)", "contact": "MoB"}, "name": "MoB on Si(111)", "semiconductor": "Si", "semiconductor_face": "(111)", "contact": "MoB", "contact_structure": "relaxed from COD 9008953", "contact_space_group": "I4_1/amd", "spin": "none, so any magnetic order is left out", "terminating_element": null, "segregated_element": null, "method": "Periodic cells of alternating semiconductor and contact, each with two interfaces and its own orientation of the contact, which takes the strain. The learned potential PET-MAD chose each cell's endings and arrangement. Our DFT code then relaxed all but the semiconductor's middle in r²SCAN (PAW, 480 eV). A barrier joins r²SCAN's Fermi level to the bulk's HSE06 band edges through the electrostatic potential in that middle, with spin–orbit coupling in the valence edge. It and the interface energy are means of the cell's two interfaces. The interface energy is against the bulk semiconductor and the strained contact, whose strain energy is the learned potential's, at the chemical potentials given, which are in the middle of any range that is left free, and against the pure element for any added atoms. That with no reservoir has each cell at the potentials that favour it least, of those that the two crystals allow. A relaxation has settled once its forces are under 0.12 eV/Å and the next step promises under 0.03 eV, or once they are under 0.35 eV/Å and two steps have gained under 0.03 eV.", "check_against_measurements": {"summary": "This method failed its comparison with measurements on such contacts. Against published barriers of 12 compound contacts on Si and Ge, half of them sputtered nitrides and most with one reading, it was 0.30 eV off (root mean square). The difference between two contacts was 0.36 eV off, which is worse than the 0.26 eV of predicting none, and had the right sign in only 7 of 18 pairs that differ by 0.2 eV or more. Three of the nitrides, including the worst miss, had an amorphous layer at the interface, which the calculation lacks, but it fails without them too. SiGe and interface energies are unchecked. So these values are this method's, and aren't known to be a real contact's.", "properties": {}}, "notes": ["with one cell, the barrier is that of the arrangement found, and another search could give a different one", "every interface is clean and at 0 K; the search lets the outer 3 to 4 Å of each crystal mix, which for a reactive metal can take up most or all of the contact, as that may be only 11 Å thick", "the search is short and can miss the lowest arrangement, and the barriers have no image lowering or band bending", "the k-mesh is shifted to leave out the zone's centre, so states at a band's very edge aren't sampled; a negative barrier means that the Fermi level lies in the band, and its size is rough", "VASP supplied the band edges' small steps from the k-mesh to the true extrema, and the spin–orbit shift"], "electron_barrier_eV": 0.63, "hole_barrier_eV": 0.49, "hse06_band_gap_eV": 1.12, "interface_energy_J_per_m2": 1.62, "interface_energy_with_no_reservoir_J_per_m2": 1.66, "values_are": "means over the cells", "cells_without_a_result": 0, "barrier_standard_error_eV": 0.15, "barrier_standard_error_is": "from the difference between a cell's two interfaces", "chemical_potentials_against_the_elements_eV": {"Si": 0.0, "Mo": -0.53, "B": -0.53}, "cells": [{"contact_face": "(001)", "contact_strains_percent": [6.9, -1.2], "area_angstrom2": 102.5, "formula": "B100Mo101Si131", "electron_barrier_eV": 0.63, "hole_barrier_eV": 0.49, "interface_energy_J_per_m2": 1.62, "rough_electron_barriers_at_the_semiconductors_upper_and_lower_faces_from_the_field_in_its_middle_eV": [0.47, 0.78], "k_mesh": [4, 2, 1], "largest_force_eV_per_angstrom": 0.079, "relaxation_settled": true, "thickest_mixed_layer_angstrom": 0.3, "contact_atoms": 201, "contact_atoms_over_3.6_angstrom_from_the_semiconductors": 142, "structure_from_the_learned_potential": {"lattice_angstrom": [[0.0, 6.662, 0.0], [-15.386, 0.0, 0.0], [-1.992, 1.148, 46.208]], "species": ["Mo", "Mo", "Mo", "Mo", "Mo", "Mo", "Mo", "Mo", "Mo", "Mo", "B", "B", "B", "B", "B", "B", "B", "B", "B", "B", "B", "B", "B", "B", "B", "B", "B", "B", "B", "B", "Mo", "Mo", "Mo", "Mo", "Mo", "Mo", "Mo", "Mo", "Mo", "Mo", "Si", "Si", "Si", "Si", "Si", "Si", "Si", "Si", "Si", "Si", "Si", "Si", "Si", "Si", "Si", "Si", "Si", "Si", "Si", "Si", "Si", "Si", "Si", "Si", "Si", "Si", "Si", "Si", "Si", "Si", "Si", "Si", "Si", "Si", "Si", "Si", "Si", "Si", "Si", "Si", "Si", "Si", "Si", "Si", "Si", "Si", "Si", "Si", "Si", "Si", "Si", "Si", "Si", "Si", "Si", "Si", "Si", "Si", "Si", "Si", "Si", "Si", "Si", "Si", "Si", "Si", "Si", "Si", "Si", "Si", "Si", "Si", "Si", "Si", "Si", "Si", "Si", "Si", "Si", "Si", "Si", "Si", "Si", "Si", "Si", "Si", "Si", "Si", "Si", "Si", "Si", "Si", "Si", "Si", "Si", "Si", "Si", "Si", "Si", "Si", "Si", "Si", "Si", "Si", "Si", "Si", "Si", "Si", "Si", "Si", "Si", "Si", "Si", "Si", "Si", "Si", "Si", "Si", "Si", "Si", "Si", "Si", "Mo", "Si", "Si", "Si", "Si", "Si", "Si", "Si", "Si", "Si", "Mo", "Mo", "Mo", "Mo", "Mo", "Mo", "Mo", "Mo", "Mo", "Mo", "B", "B", "B", "B", "B", "B", "B", "B", "B", "B", "B", "B", "B", "B", "B", "B", "B", "B", "B", "B", "Mo", "Mo", "Mo", "Mo", "Mo", "Mo", "Mo", "Mo", "Mo", "Mo", "Mo", "Mo", "Mo", "Mo", "Mo", "Mo", "Mo", "Mo", "Mo", "Mo", "B", "B", "B", "B", "B", "B", "B", "B", "B", "B", "B", "B", "B", "B", "B", "B", "B", "B", "B", "B", "Mo", "Mo", "Mo", "Mo", "Mo", "Mo", "Mo", "Mo", "Mo", "Mo", "Mo", "Mo", "Mo", "Mo", "Mo", "Mo", "Mo", "Mo", "Mo", "Mo", "B", "B", "B", "B", "B", "B", "B", "B", "B", "B", "B", "B", "B", "B", "B", "B", "B", "B", "B", "B", "Mo", "Mo", "Mo", "Mo", "Mo", "Mo", "Mo", "Mo", "Mo", "Mo", "Mo", "Mo", "Mo", "Mo", "Mo", "Mo", "Mo", "Mo", "Mo", "Mo", "B", "B", "B", "B", "B", "B", "B", "B", "B", "B", "B", "B", "B", "B", "B", "B", "B", "B", "B", "B", "Mo", "Mo", "Mo", "Mo", "Mo", "Mo", "Mo", "Mo", "Mo", "Mo"], "cartesian_positions_angstrom": [[-13.452, 4.95, -14.433], [-13.452, 1.612, -14.426], [-4.214, 1.617, -14.424], [-7.304, 1.617, -14.424], [-10.369, 4.945, -14.423], [-1.148, 4.946, -14.423], [-1.145, 1.616, -14.42], [-10.372, 1.617, -14.42], [-4.217, 4.944, -14.418], [-7.301, 4.944, -14.417], [-5.76, -0.056, -13.778], [-11.907, 3.277, -13.771], [-14.998, 3.277, -13.77], [-11.916, -0.051, -13.742], [-5.759, 3.278, -13.738], [-14.988, -0.051, -13.741], [-2.67, -0.052, -13.739], [-8.849, -0.053, -13.738], [-2.692, 3.28, -13.73], [-8.827, 3.28, -13.728], [-13.453, 3.281, -12.816], [-4.208, -0.051, -12.803], [-7.312, -0.051, -12.802], [-10.357, 3.281, -12.791], [-1.163, 3.282, -12.791], [-1.127, -0.051, -12.78], [-10.392, -0.05, -12.779], [-7.288, 3.278, -12.769], [-13.452, -0.054, -12.774], [-4.231, 3.278, -12.769], [-5.76, 1.54, -12.03], [-11.913, 4.892, -12.025], [-14.993, 4.892, -12.025], [-5.759, 5.014, -12.006], [-11.914, 1.672, -12.008], [-14.992, 1.672, -12.008], [-2.679, 1.6, -11.997], [-8.841, 1.6, -11.997], [-2.678, 4.968, -11.991], [-8.842, 4.968, -11.99], [-13.444, -0.06, -10.626], [-13.45, 3.292, -10.587], [-4.38, 3.264, -10.59], [-4.165, -0.04, -10.579], [-7.121, 3.264, -10.587], [-7.348, -0.042, -10.58], [-10.269, 3.283, -10.57], [-0.93, -0.057, -10.567], [-1.245, 3.28, -10.571], [-10.587, -0.06, -10.566], [-5.768, 3.283, -8.356], [-11.441, 6.625, -8.277], [-0.088, 6.625, -8.272], [-1.845, 3.297, -8.242], [-9.687, 3.298, -8.237], [-7.636, 6.633, -8.233], [-3.896, 6.634, -8.23], [-13.459, 3.308, -8.23], [-13.457, 1.055, -7.534], [-3.836, 4.401, -7.494], [-7.696, 4.401, -7.491], [-9.573, 1.088, -7.446], [-1.959, 1.089, -7.446], [-11.551, 4.431, -7.438], [-5.768, 1.113, -7.442], [-15.369, 4.43, -7.438], [-5.77, 1.11, -5.104], [-7.693, 4.442, -5.104], [-1.923, 1.11, -5.104], [-3.846, 4.442, -5.104], [-13.462, 1.11, -5.104], [0.0, 4.442, -5.104], [-9.616, 1.11, -5.104], [-11.539, 4.442, -5.104], [-3.846, 2.221, -4.318], [-5.77, 5.552, -4.318], [0.0, 2.221, -4.318], [-1.923, 5.552, -4.318], [-11.539, 2.221, -4.318], [-13.462, 5.552, -4.318], [-7.693, 2.221, -4.318], [-9.616, 5.552, -4.318], [-3.846, 2.221, -1.963], [-5.77, 5.552, -1.963], [0.0, 2.221, -1.963], [-1.923, 5.552, -1.963], [-11.539, 2.221, -1.963], [-13.462, 5.552, -1.963], [-7.693, 2.221, -1.963], [-9.616, 5.552, -1.963], [-1.923, 3.331, -1.178], [-3.846, 0.0, -1.178], [-13.462, 3.331, -1.178], [0.0, 6.662, -1.178], [-9.616, 3.331, -1.178], [-11.539, 6.662, -1.178], [-5.77, 3.331, -1.178], [-7.693, 6.662, -1.178], [-1.923, 3.331, 1.178], [-3.846, 6.662, 1.178], [-13.462, 3.331, 1.178], [0.0, 6.662, 1.178], [-9.616, 3.331, 1.178], [-11.539, 6.662, 1.178], [-5.77, 3.331, 1.178], [-7.693, 6.662, 1.178], [0.0, 4.442, 1.963], [-1.923, 1.11, 1.963], [-11.539, 4.442, 1.963], [-13.462, 1.11, 1.963], [-7.693, 4.442, 1.963], [-9.616, 1.11, 1.963], [-3.846, 4.442, 1.963], [-5.77, 1.11, 1.963], [0.0, 4.442, 4.318], [-1.923, 1.11, 4.318], [-11.539, 4.442, 4.318], [-13.462, 1.11, 4.318], [-7.693, 4.442, 4.318], [-9.616, 1.11, 4.318], [-3.846, 4.442, 4.318], [-5.77, 1.11, 4.318], [-13.462, 5.552, 5.104], [0.0, 2.221, 5.104], [-9.616, 5.552, 5.104], [-11.539, 2.221, 5.104], [-5.77, 5.552, 5.104], [-7.693, 2.221, 5.104], [-1.923, 5.552, 5.104], [-3.846, 2.221, 5.104], [-7.701, 2.218, 7.444], [-11.557, 2.211, 7.454], [-13.463, 5.54, 7.459], [-1.941, 5.538, 7.458], [-3.842, 2.213, 7.46], [-0.01, 2.216, 7.474], [-9.622, 5.564, 7.475], [-5.783, 5.564, 7.475], [-9.626, 3.324, 8.19], [-5.778, 3.325, 8.193], [-0.011, 6.638, 8.216], [-13.468, 3.326, 8.263], [-3.852, 6.66, 8.265], [-11.553, 6.662, 8.269], [-1.933, 3.33, 8.281], [-7.703, 0.024, 8.295], [-9.627, 3.311, 10.52], [-5.8, 3.312, 10.524], [-0.02, 6.632, 10.56], [-13.468, 3.336, 10.633], [-3.856, 6.652, 10.633], [-11.571, 6.658, 10.641], [-1.944, 3.339, 10.662], [-7.716, 6.645, 10.699], [-7.717, 4.388, 11.32], [-11.479, 4.428, 11.366], [-13.538, 1.104, 11.376], [-1.897, 1.097, 11.38], [-3.949, 4.428, 11.377], [-5.76, 1.143, 11.417], [-9.667, 1.149, 11.431], [-15.384, 4.465, 11.487], [-7.756, 1.041, 13.486], [-7.746, 4.385, 13.656], [-10.954, 4.425, 13.698], [-4.533, 4.422, 13.704], [-14.092, 4.461, 13.713], [-10.539, 1.116, 13.714], [-13.874, 1.103, 13.72], [-4.974, 1.117, 13.715], [-1.624, 1.101, 13.725], [-1.449, 4.455, 13.728], [-12.364, 6.122, 15.113], [-12.368, 2.758, 15.118], [-3.143, 2.743, 15.123], [-3.144, 6.13, 15.124], [-9.277, 6.006, 15.128], [-6.221, 6.002, 15.136], [-0.061, 2.712, 15.143], [-9.28, 2.849, 15.154], [-6.224, 2.846, 15.159], [-0.061, 6.183, 15.167], [-7.754, 1.099, 15.824], [-1.593, 4.438, 15.9], [-13.92, 4.439, 15.902], [-10.812, 1.101, 15.908], [-4.697, 1.1, 15.915], [-10.851, 4.432, 15.923], [-4.657, 4.43, 15.926], [-13.896, 1.108, 15.938], [-1.612, 1.108, 15.943], [-7.754, 4.431, 15.947], [-12.38, 4.437, 16.856], [-6.221, 1.098, 16.857], [-3.13, 4.436, 16.861], [-9.288, 1.099, 16.855], [-12.356, 1.106, 16.866], [-0.061, 4.438, 16.873], [-3.151, 1.105, 16.875], [-0.06, 1.112, 16.919], [-9.304, 4.434, 16.913], [-6.204, 4.434, 16.916], [-7.754, 6.108, 17.539], [-10.837, 6.103, 17.547], [-13.901, 2.777, 17.551], [-1.605, 2.778, 17.553], [-10.839, 2.77, 17.551], [-13.897, 6.102, 17.554], [-4.67, 6.102, 17.552], [-7.754, 2.762, 17.55], [-4.668, 2.769, 17.555], [-1.608, 6.1, 17.557], [-3.138, 1.104, 19.339], [-0.059, 1.103, 19.341], [-12.367, 1.104, 19.336], [-9.291, 1.102, 19.322], [-6.215, 1.102, 19.324], [-3.136, 4.434, 19.337], [-0.059, 4.437, 19.333], [-12.369, 4.434, 19.335], [-9.292, 4.434, 19.334], [-6.214, 4.434, 19.336], [-1.6, 6.099, 19.996], [-13.908, 6.099, 19.995], [-10.83, 6.098, 19.991], [-7.755, 6.097, 19.989], [-4.678, 6.098, 19.994], [-1.599, 2.768, 19.995], [-13.908, 2.768, 19.994], [-10.83, 2.767, 19.992], [-7.754, 2.767, 19.992], [-4.678, 2.767, 19.994], [-1.599, 1.102, 21.052], [-13.906, 1.102, 21.051], [-10.829, 1.102, 21.044], [-7.754, 1.101, 21.04], [-4.678, 1.102, 21.046], [-1.599, 4.433, 21.049], [-13.907, 4.433, 21.048], [-10.83, 4.433, 21.048], [-7.754, 4.432, 21.048], [-4.677, 4.433, 21.05], [-3.138, 6.098, 21.717], [-0.059, 6.097, 21.717], [-12.367, 6.098, 21.715], [-9.291, 6.102, 21.713], [-6.215, 6.102, 21.714], [-3.138, 2.768, 21.717], [-0.059, 2.77, 21.717], [-12.368, 2.768, 21.715], [-9.291, 2.764, 21.713], [-6.215, 2.763, 21.714], [-1.598, 1.101, 23.483], [-13.906, 1.101, 23.482], [-10.829, 1.101, 23.481], [-7.753, 1.101, 23.481], [-4.676, 1.101, 23.482], [-1.599, 4.432, 23.482], [-13.906, 4.432, 23.482], [-10.829, 4.432, 23.481], [-7.753, 4.432, 23.481], [-4.677, 4.432, 23.482], [-3.138, 6.096, 24.159], [-0.06, 6.096, 24.159], [-12.368, 6.096, 24.159], [-9.292, 6.096, 24.158], [-6.215, 6.096, 24.158], [-3.138, 2.765, 24.159], [-0.06, 2.765, 24.159], [-12.368, 2.765, 24.159], [-9.292, 2.765, 24.158], [-6.215, 2.765, 24.158], [-1.599, 6.097, 25.178], [-13.907, 6.097, 25.178], [-10.83, 6.097, 25.178], [-7.753, 6.097, 25.178], [-4.677, 6.097, 25.178], [-1.599, 2.766, 25.178], [-13.907, 2.766, 25.178], [-10.83, 2.766, 25.178], [-7.753, 2.766, 25.178], [-4.677, 2.766, 25.178], [-3.138, 1.102, 25.855], [-0.06, 1.102, 25.855], [-12.368, 1.102, 25.854], [-9.291, 1.102, 25.854], [-6.215, 1.102, 25.854], [-3.138, 4.433, 25.854], [-0.06, 4.433, 25.854], [-12.368, 4.433, 25.854], [-9.291, 4.433, 25.854], [-6.215, 4.433, 25.855], [-4.675, 6.096, 27.622], [-1.598, 6.098, 27.621], [-13.905, 6.098, 27.621], [-10.828, 6.096, 27.622], [-7.752, 6.094, 27.623], [-4.675, 2.766, 27.622], [-1.598, 2.764, 27.621], [-13.905, 2.764, 27.621], [-10.828, 2.766, 27.622], [-7.752, 2.767, 27.622], [-3.139, 4.429, 28.287], [-0.06, 4.429, 28.286], [-12.367, 4.429, 28.287], [-9.291, 4.429, 28.291], [-6.215, 4.429, 28.291], [-3.138, 1.098, 28.288], [-0.06, 1.098, 28.289], [-12.368, 1.098, 28.288], [-9.292, 1.098, 28.288], [-6.214, 1.098, 28.288], [-3.137, 6.095, 29.342], [-0.059, 6.095, 29.34], [-12.367, 6.095, 29.342], [-9.29, 6.095, 29.345], [-6.214, 6.095, 29.345], [-3.137, 2.764, 29.343], [-0.059, 2.764, 29.342], [-12.367, 2.764, 29.343], [-9.291, 2.764, 29.343], [-6.214, 2.764, 29.343], [-4.675, 4.43, 30.005], [-1.599, 4.43, 29.998], [-13.904, 4.43, 29.998], [-10.828, 4.43, 30.005], [-7.752, 4.43, 30.008], [-4.673, 1.099, 30.003], [-1.599, 1.099, 30.004], [-13.904, 1.099, 30.004], [-10.83, 1.099, 30.003], [-7.752, 1.099, 30.001]]}, "structure_relaxed_in_r2scan": {"lattice_angstrom": [[0.0, 6.662, 0.0], [-15.386, 0.0, 0.0], [-1.991, 1.184, 46.26]], "species": ["Mo", "Mo", "Mo", "Mo", "Mo", "Mo", "Mo", "Mo", "Mo", "Mo", "B", "B", "B", "B", "B", "B", "B", "B", "B", "B", "B", "B", "B", "B", "B", "B", "B", "B", "B", "B", "Mo", "Mo", "Mo", "Mo", "Mo", "Mo", "Mo", "Mo", "Mo", "Mo", "Si", "Si", "Si", "Si", "Si", "Si", "Si", "Si", "Si", "Si", "Si", "Si", "Si", "Si", "Si", "Si", "Si", "Si", "Si", "Si", "Si", "Si", "Si", "Si", "Si", "Si", "Si", "Si", "Si", "Si", "Si", "Si", "Si", "Si", "Si", "Si", "Si", "Si", "Si", "Si", "Si", "Si", "Si", "Si", "Si", "Si", "Si", "Si", "Si", "Si", "Si", "Si", "Si", "Si", "Si", "Si", "Si", "Si", "Si", "Si", "Si", "Si", "Si", "Si", "Si", "Si", "Si", "Si", "Si", "Si", "Si", "Si", "Si", "Si", "Si", "Si", "Si", "Si", "Si", "Si", "Si", "Si", "Si", "Si", "Si", "Si", "Si", "Si", "Si", "Si", "Si", "Si", "Si", "Si", "Si", "Si", "Si", "Si", "Si", "Si", "Si", "Si", "Si", "Si", "Si", "Si", "Si", "Si", "Si", "Si", "Si", "Si", "Si", "Si", "Si", "Si", "Si", "Si", "Si", "Si", "Si", "Si", "Mo", "Si", "Si", "Si", "Si", "Si", "Si", "Si", "Si", "Si", "Mo", "Mo", "Mo", "Mo", "Mo", "Mo", "Mo", "Mo", "Mo", "Mo", "B", "B", "B", "B", "B", "B", "B", "B", "B", "B", "B", "B", "B", "B", "B", "B", "B", "B", "B", "B", "Mo", "Mo", "Mo", "Mo", "Mo", "Mo", "Mo", "Mo", "Mo", "Mo", "Mo", "Mo", "Mo", "Mo", "Mo", "Mo", "Mo", "Mo", "Mo", "Mo", "B", "B", "B", "B", "B", "B", "B", "B", "B", "B", "B", "B", "B", "B", "B", "B", "B", "B", "B", "B", "Mo", "Mo", "Mo", "Mo", "Mo", "Mo", "Mo", "Mo", "Mo", "Mo", "Mo", "Mo", "Mo", "Mo", "Mo", "Mo", "Mo", "Mo", "Mo", "Mo", "B", "B", "B", "B", "B", "B", "B", "B", "B", "B", "B", "B", "B", "B", "B", "B", "B", "B", "B", "B", "Mo", "Mo", "Mo", "Mo", "Mo", "Mo", "Mo", "Mo", "Mo", "Mo", "Mo", "Mo", "Mo", "Mo", "Mo", "Mo", "Mo", "Mo", "Mo", "Mo", "B", "B", "B", "B", "B", "B", "B", "B", "B", "B", "B", "B", "B", "B", "B", "B", "B", "B", "B", "B", "Mo", "Mo", "Mo", "Mo", "Mo", "Mo", "Mo", "Mo", "Mo", "Mo"], "cartesian_positions_angstrom": [[-13.453, 4.899, -14.457], [-13.453, 1.604, -14.456], [-4.211, 1.575, -14.454], [-7.309, 1.576, -14.454], [-10.367, 4.911, -14.459], [-1.152, 4.912, -14.46], [-1.15, 1.59, -14.46], [-10.369, 1.591, -14.46], [-4.211, 4.929, -14.454], [-7.309, 4.928, -14.453], [-5.76, -0.084, -13.811], [-11.902, 3.248, -13.802], [-15.004, 3.249, -13.801], [-11.92, -0.078, -13.769], [-5.76, 3.253, -13.772], [-14.985, -0.078, -13.768], [-2.667, -0.081, -13.765], [-8.852, -0.08, -13.764], [-2.696, 3.253, -13.76], [-8.823, 3.253, -13.759], [-13.453, 3.249, -12.82], [-4.204, -0.082, -12.809], [-7.316, -0.082, -12.809], [-10.354, 3.25, -12.812], [-1.165, 3.25, -12.812], [-1.13, -0.08, -12.811], [-10.389, -0.08, -12.811], [-7.292, 3.253, -12.81], [-13.453, -0.077, -12.809], [-4.227, 3.253, -12.81], [-5.76, 1.492, -12.06], [-11.904, 4.843, -12.061], [-15.003, 4.844, -12.061], [-5.76, 5.001, -12.047], [-11.907, 1.654, -12.048], [-14.999, 1.653, -12.048], [-2.674, 1.568, -12.045], [-8.846, 1.57, -12.044], [-2.681, 4.933, -12.035], [-8.839, 4.932, -12.035], [-13.448, -0.112, -10.592], [-13.452, 3.28, -10.581], [-4.439, 3.228, -10.584], [-4.181, -0.06, -10.578], [-7.069, 3.228, -10.582], [-7.339, -0.061, -10.578], [-10.252, 3.258, -10.578], [-0.848, -0.087, -10.574], [-1.273, 3.257, -10.578], [-10.675, -0.088, -10.574], [-5.77, 3.288, -8.366], [-11.491, 6.62, -8.3], [-0.047, 6.62, -8.298], [-1.862, 3.293, -8.267], [-9.675, 3.293, -8.265], [-7.648, 6.631, -8.237], [-3.887, 6.632, -8.237], [-13.461, 3.305, -8.234], [-13.461, 1.058, -7.504], [-3.856, 4.392, -7.487], [-7.682, 4.392, -7.485], [-9.603, 1.076, -7.458], [-1.934, 1.078, -7.457], [-11.546, 4.426, -7.442], [-5.768, 1.113, -7.443], [-15.377, 4.425, -7.442], [-5.77, 1.11, -5.104], [-7.693, 4.442, -5.104], [-1.923, 1.11, -5.104], [-3.846, 4.442, -5.104], [-13.462, 1.11, -5.104], [0.0, 4.442, -5.104], [-9.616, 1.11, -5.104], [-11.539, 4.442, -5.104], [-3.846, 2.221, -4.318], [-5.77, 5.552, -4.318], [0.0, 2.221, -4.318], [-1.923, 5.552, -4.318], [-11.539, 2.221, -4.318], [-13.462, 5.552, -4.318], [-7.693, 2.221, -4.318], [-9.616, 5.552, -4.318], [-3.846, 2.221, -1.963], [-5.77, 5.552, -1.963], [0.0, 2.221, -1.963], [-1.923, 5.552, -1.963], [-11.539, 2.221, -1.963], [-13.462, 5.552, -1.963], [-7.693, 2.221, -1.963], [-9.616, 5.552, -1.963], [-1.923, 3.331, -1.178], [-3.846, 0.0, -1.178], [-13.462, 3.331, -1.178], [0.0, 6.662, -1.178], [-9.616, 3.331, -1.178], [-11.539, 6.662, -1.178], [-5.77, 3.331, -1.178], [-7.693, 6.662, -1.178], [-1.923, 3.331, 1.178], [-3.846, 6.662, 1.178], [-13.462, 3.331, 1.178], [0.0, 6.662, 1.178], [-9.616, 3.331, 1.178], [-11.539, 6.662, 1.178], [-5.77, 3.331, 1.178], [-7.693, 6.662, 1.178], [0.0, 4.442, 1.963], [-1.923, 1.11, 1.963], [-11.539, 4.442, 1.963], [-13.462, 1.11, 1.963], [-7.693, 4.442, 1.963], [-9.616, 1.11, 1.963], [-3.846, 4.442, 1.963], [-5.77, 1.11, 1.963], [0.0, 4.442, 4.318], [-1.923, 1.11, 4.318], [-11.539, 4.442, 4.318], [-13.462, 1.11, 4.318], [-7.693, 4.442, 4.318], [-9.616, 1.11, 4.318], [-3.846, 4.442, 4.318], [-5.77, 1.11, 4.318], [-13.462, 5.552, 5.104], [0.0, 2.221, 5.104], [-9.616, 5.552, 5.104], [-11.539, 2.221, 5.104], [-5.77, 5.552, 5.104], [-7.693, 2.221, 5.104], [-1.923, 5.552, 5.104], [-3.846, 2.221, 5.104], [-7.7, 2.218, 7.443], [-11.551, 2.203, 7.446], [-13.466, 5.526, 7.456], [-1.936, 5.524, 7.456], [-3.848, 2.206, 7.449], [-0.006, 2.203, 7.468], [-9.62, 5.566, 7.483], [-5.785, 5.566, 7.482], [-9.625, 3.318, 8.189], [-5.778, 3.318, 8.193], [-0.01, 6.625, 8.219], [-13.457, 3.304, 8.249], [-3.847, 6.651, 8.255], [-11.559, 6.652, 8.261], [-1.94, 3.304, 8.256], [-7.703, 0.033, 8.315], [-9.63, 3.318, 10.518], [-5.782, 3.319, 10.524], [-0.018, 6.6, 10.56], [-13.489, 3.332, 10.611], [-3.84, 6.636, 10.624], [-11.583, 6.64, 10.632], [-1.917, 3.333, 10.625], [-7.711, 6.653, 10.737], [-7.71, 4.386, 11.325], [-11.496, 4.413, 11.388], [-13.541, 1.098, 11.371], [-1.89, 1.093, 11.369], [-3.915, 4.415, 11.397], [-5.723, 1.146, 11.447], [-9.698, 1.149, 11.451], [-15.39, 4.434, 11.51], [-7.741, 1.067, 13.452], [-7.738, 4.379, 13.652], [-10.979, 4.435, 13.698], [-4.476, 4.44, 13.701], [-14.114, 4.47, 13.688], [-10.508, 1.114, 13.713], [-13.909, 1.104, 13.694], [-4.972, 1.116, 13.719], [-1.589, 1.099, 13.697], [-1.435, 4.475, 13.691], [-12.355, 6.128, 15.112], [-12.37, 2.763, 15.116], [-3.132, 2.751, 15.125], [-3.143, 6.142, 15.127], [-9.267, 5.988, 15.135], [-6.223, 5.988, 15.139], [-0.058, 2.72, 15.164], [-9.278, 2.863, 15.16], [-6.215, 2.86, 15.164], [-0.056, 6.188, 15.172], [-7.747, 1.101, 15.791], [-1.592, 4.444, 15.919], [-13.91, 4.444, 15.918], [-10.796, 1.108, 15.888], [-4.7, 1.109, 15.898], [-10.844, 4.438, 15.922], [-4.651, 4.438, 15.929], [-13.892, 1.117, 15.9], [-1.604, 1.117, 15.906], [-7.746, 4.43, 15.953], [-12.376, 4.443, 16.857], [-6.222, 1.101, 16.847], [-3.122, 4.442, 16.865], [-9.274, 1.101, 16.843], [-12.343, 1.114, 16.841], [-0.057, 4.446, 16.88], [-3.154, 1.114, 16.855], [-0.054, 1.118, 16.908], [-9.294, 4.439, 16.919], [-6.201, 4.438, 16.92], [-7.748, 6.144, 17.525], [-10.831, 6.132, 17.544], [-13.886, 2.749, 17.548], [-1.61, 2.748, 17.55], [-10.834, 2.747, 17.549], [-13.883, 6.14, 17.545], [-4.668, 6.134, 17.551], [-7.748, 2.73, 17.536], [-4.665, 2.746, 17.556], [-1.612, 6.14, 17.548], [-3.133, 1.106, 19.326], [-0.056, 1.107, 19.327], [-12.365, 1.107, 19.321], [-9.294, 1.108, 19.309], [-6.204, 1.108, 19.312], [-3.14, 4.44, 19.31], [-0.055, 4.444, 19.306], [-12.359, 4.44, 19.306], [-9.286, 4.438, 19.31], [-6.214, 4.438, 19.312], [-1.595, 6.098, 20.001], [-13.903, 6.098, 19.999], [-10.824, 6.1, 19.998], [-7.75, 6.102, 19.996], [-4.675, 6.1, 20.001], [-1.594, 2.78, 20.0], [-13.904, 2.78, 19.999], [-10.825, 2.777, 19.999], [-7.75, 2.772, 20.0], [-4.674, 2.777, 20.002], [-1.592, 1.108, 21.044], [-13.906, 1.108, 21.043], [-10.826, 1.107, 21.039], [-7.75, 1.107, 21.028], [-4.673, 1.107, 21.042], [-1.597, 4.438, 21.027], [-13.901, 4.438, 21.026], [-10.825, 4.438, 21.026], [-7.751, 4.439, 21.028], [-4.675, 4.438, 21.028], [-3.136, 6.1, 21.723], [-0.056, 6.096, 21.722], [-12.363, 6.1, 21.721], [-9.288, 6.103, 21.722], [-6.212, 6.103, 21.723], [-3.136, 2.777, 21.723], [-0.056, 2.782, 21.722], [-12.363, 2.777, 21.721], [-9.288, 2.773, 21.723], [-6.212, 2.773, 21.724], [-1.598, 1.106, 23.488], [-13.902, 1.106, 23.488], [-10.826, 1.106, 23.485], [-7.75, 1.104, 23.485], [-4.675, 1.106, 23.486], [-1.598, 4.438, 23.488], [-13.902, 4.438, 23.488], [-10.83, 4.438, 23.486], [-7.75, 4.439, 23.484], [-4.671, 4.438, 23.487], [-3.133, 6.102, 24.163], [-0.057, 6.103, 24.162], [-12.367, 6.102, 24.162], [-9.288, 6.102, 24.163], [-6.212, 6.102, 24.163], [-3.134, 2.771, 24.163], [-0.057, 2.77, 24.161], [-12.366, 2.771, 24.162], [-9.288, 2.771, 24.162], [-6.213, 2.771, 24.162], [-1.596, 6.103, 25.183], [-13.904, 6.103, 25.182], [-10.827, 6.102, 25.185], [-7.751, 6.102, 25.183], [-4.674, 6.102, 25.186], [-1.596, 2.771, 25.182], [-13.905, 2.771, 25.181], [-10.827, 2.771, 25.184], [-7.751, 2.771, 25.182], [-4.674, 2.771, 25.185], [-3.132, 1.106, 25.862], [-0.057, 1.106, 25.864], [-12.369, 1.106, 25.862], [-9.289, 1.106, 25.862], [-6.212, 1.106, 25.862], [-3.133, 4.436, 25.863], [-0.057, 4.437, 25.861], [-12.367, 4.436, 25.862], [-9.287, 4.436, 25.862], [-6.215, 4.436, 25.862], [-4.674, 6.101, 27.624], [-1.597, 6.105, 27.622], [-13.904, 6.105, 27.622], [-10.828, 6.101, 27.624], [-7.751, 6.103, 27.622], [-4.674, 2.77, 27.624], [-1.597, 2.765, 27.622], [-13.904, 2.765, 27.622], [-10.827, 2.77, 27.624], [-7.751, 2.768, 27.623], [-3.134, 4.435, 28.313], [-0.058, 4.436, 28.313], [-12.367, 4.435, 28.313], [-9.288, 4.435, 28.317], [-6.214, 4.435, 28.318], [-3.136, 1.104, 28.317], [-0.058, 1.104, 28.321], [-12.366, 1.104, 28.317], [-9.289, 1.104, 28.316], [-6.213, 1.104, 28.316], [-3.136, 6.103, 29.346], [-0.058, 6.106, 29.347], [-12.366, 6.103, 29.347], [-9.289, 6.098, 29.349], [-6.213, 6.098, 29.349], [-3.136, 2.768, 29.346], [-0.058, 2.766, 29.347], [-12.366, 2.768, 29.346], [-9.288, 2.774, 29.349], [-6.213, 2.774, 29.349], [-4.67, 4.436, 30.034], [-1.597, 4.436, 30.028], [-13.904, 4.435, 30.028], [-10.831, 4.436, 30.034], [-7.751, 4.436, 30.039], [-4.676, 1.105, 30.032], [-1.601, 1.105, 30.038], [-13.901, 1.105, 30.038], [-10.826, 1.105, 30.033], [-7.751, 1.104, 30.03]]}}], "run_times": ["structure search with the learned potential PET-MAD, 2 runs (150 to 332 atoms): 760 to 2,514 s each on 16 vCPUs (AMD EPYC, Intel Xeon).", "r²SCAN relaxation in our DFT code (332 atoms): 300 s on 60 vCPUs (Intel Xeon).", "r²SCAN single point in our DFT code (332 atoms): 904 s on 60 vCPUs (Intel Xeon)."]}